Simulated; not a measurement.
{"formula": "KHg2", "space_group": "Imma", "property": "electric field gradients and quadrupole couplings", "method": {"name": "r²SCAN", "program": "dft", "known_error": "These runs use's own PAW data, which differ from the ground state's."}, "notes": ["The gradients are for atoms at rest. Vzz is the tensor's principal value of largest size. A coupling is the size of eQVzz/h, for the isotope's tabulated quadrupole moment Q (Stone, IAEA, INDC(NDS)-0833, 2021).", "Spin–orbit coupling is left out, which can move the gradients at and beside Hg. In our tests it moved some heavy elements' by next to nothing, and Bi's in Bi₂Se₃ by over half.", "We haven't compared a gradient at Hg with measurement, so the known error doesn't cover it."], "caution": "Some of these results are doubtful; see the notes after them.", "values": {"sites": {"K": {"Vzz_1e21_V_per_m2": 0.54, "asymmetry": 0.21, "isotope": "39K", "quadrupole_coupling_size_MHz": 0.791, "highest_NQR_line_MHz": 0.398}, "Hg": {"Vzz_1e21_V_per_m2": 7.68, "asymmetry": 0.1, "Vzz_axis": "at 80° to its shortest bond (to Hg)", "isotope": "201Hg", "quadrupole_coupling_size_MHz": 71.8, "highest_NQR_line_MHz": 36.0}}}, "structure": {"cell": {"a": 5.268, "b": 8.032, "c": 9.007}, "sites": [["K", "4e", 0, 0.25, 0.0482], ["Hg", "8h", 0, 0.0552, 0.6638]], "relaxed_in": "r²SCAN", "starting_structure": "a measured one from the Crystallography Open Database"}, "ground_state": {"method": "r²SCAN", "program": "dft", "energy_above_hull_meV_per_atom": 0, "magnetic_order": "none"}, "notes_on_the_results": {"notes": ["Among the atoms of Hg, Vzz lies along 2 different directions.", "At K, a coarser mesh of k-points may change the gradient by up to a quarter, or by 0.04 × 10²¹ V/m² where it is small."]}, "run_times": {"this_property": ["r²SCAN single point with electric field gradients (6 atoms, 2,304 k-points): 83 s on 4 vCPUs (Intel Xeon).", "r²SCAN single point with electric field gradients on a coarser k-mesh as a check (6 atoms, 1,008 k-points): 47 s on 4 vCPUs (Intel Xeon).", "Together these used 8.7 vCPU-minutes."]}}